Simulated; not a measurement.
{"formula": "SbAsSe3", "space_group": "P2_1/m", "property": "Seebeck coefficient against doping and temperature", "of": {"carriers": "holes"}, "method": {"name": "Boltzmann equation at a constant relaxation time, on HSE06's bands with spin–orbit coupling, as our own script fitted them to its levels and r²SCAN's", "program": "The DFT code and BoltzTraP2 26.3.1", "known_error": "In our tests on 16 doped crystals with gaps under 1 eV in r²SCAN, it missed 66 measured coefficients by 20 μV/K in the median, and nine in ten by under 70. Our checks add no k-points between the lines that a note describes, so a value can occasionally be off by several times what they show, above all where many bands cross near an edge, as in a supercell."}, "notes": ["The undoped values hang on the gap, and the coefficient above all on the assumption that electrons and holes have the same relaxation time. At 300 K they hold only for a perfect crystal, since a real one's defects can outnumber so few carriers.", "Each mass is that of one parabolic band with as many holes and the same conductivity or Seebeck coefficient. Those are of the holes alone, and count the undoped crystal's own among them.", "The values without an axis are for grains of all orientations side by side. In so low a symmetry the axes are the conductivity's principal ones, which are found anew at each doping and temperature.", "While one sign of carrier conducts, the coefficient depends on how the relaxation time changes with energy, and not on its length. The second set of values has scattering in proportion to the density of states, which in doped crystals missed measurements by more, nearly always falling short, and sometimes had the wrong sign.", "The highest power factor is sought among the dopings of 10¹⁷ to 10²¹ per cm³ that give the coefficient the carriers' own sign, and leave the Fermi level within 0.5 eV of the gap.", "Doping only moves the Fermi level in the static crystal's bands, which is crude at 10²¹ per cm³. Phonon drag and polarons are left out, and whether the crystal can be so doped or so heated isn't calculated."], "caution": "Some of these results are doubtful; see the notes after them.", "structure": {"cell": {"a": 6.014, "b": 3.999, "c": 10.818, "beta": 87.35}, "sites": [["Sb", "2e", 0.2708, 0.25, 0.4328], ["As", "2e", 1.0042, 0.25, 0.8567], ["Se", "2e", 0.625, 0.25, 0.7427], ["Se", "2e", 0.764, 0.25, 1.0446], ["Se", "2e", 0.8611, 0.25, 0.3755]], "relaxed_in": "r²SCAN+rVV10", "starting_structure": "a calculated one from the Alexandria database"}, "values": {"net_doping_per_cm3": [1e+18, 1e+19, 1e+20, 1e+21], "seebeck_coefficient_microvolt_per_K": {"300 K": [587, 389, 199, 52], "600 K": [389, 465, 273, 95], "900 K": [-58, 234, 310, 127]}, "seebeck_coefficient_with_scattering_by_density_of_states_microvolt_per_K": {"300 K": [538, 341, 154, 32], "600 K": [-304, 373, 231, 71], "900 K": [-273, -188, 241, 104]}, "seebeck_coefficient_by_axis_microvolt_per_K": {"best conducting": {"300 K": [582, 385, 193, 43], "600 K": [479, 456, 262, 77], "900 K": [-67, 288, 294, 105]}, "second": {"300 K": [634, 436, 246, 78], "600 K": [413, 515, 322, 133], "900 K": [6, 302, 357, 166]}, "third": {"300 K": [563, 365, 172, 32], "600 K": [30, 425, 246, 84], "900 K": [-106, -55, 279, 128]}}, "conductivity_over_relaxation_time_1e18_per_ohm_m_s": {"300 K": [0.045, 0.44, 4.3, 30], "600 K": [0.051, 0.36, 3.5, 27], "900 K": [0.43, 0.49, 2.9, 24]}, "conductivity_over_relaxation_time_by_axis_1e18_per_ohm_m_s": {"best conducting": {"300 K": [0.097, 0.97, 9.2, 58], "600 K": [0.095, 0.73, 7.0, 50], "900 K": [0.69, 0.85, 5.6, 42]}, "second": {"300 K": [0.019, 0.19, 2.0, 25], "600 K": [0.033, 0.23, 2.3, 25], "900 K": [0.31, 0.37, 2.4, 25]}, "third": {"300 K": [0.018, 0.18, 1.6, 7.1], "600 K": [0.026, 0.12, 1.1, 6.7], "900 K": [0.29, 0.25, 0.85, 6.2]}}, "undoped_seebeck_coefficient_microvolt_per_K": {"300 K": -287, "600 K": -142, "900 K": -96}, "undoped_seebeck_coefficient_with_scattering_by_density_of_states_microvolt_per_K": {"300 K": -877, "600 K": -429, "900 K": -274}, "undoped_seebeck_coefficient_by_axis_microvolt_per_K": {"best conducting": {"300 K": -288, "600 K": -177, "900 K": -119}, "second": {"300 K": null, "600 K": -55, "900 K": -35}, "third": {"300 K": -503, "600 K": -143, "900 K": -106}}, "undoped_conductivity_over_relaxation_time_1e18_per_ohm_m_s": {"300 K": 9.3e-05, "600 K": 0.043, "900 K": 0.44}, "undoped_conductivity_over_relaxation_time_by_axis_1e18_per_ohm_m_s": {"best conducting": {"300 K": 0.00015, "600 K": 0.072, "900 K": 0.71}, "second": {"300 K": 6.6e-05, "600 K": 0.03, "900 K": 0.31}, "third": {"300 K": 5.8e-05, "600 K": 0.029, "900 K": 0.3}}, "undoped_carriers_of_each_sign_per_cm3": {"300 K": 650000000000000.0, "600 K": 4e+17, "900 K": 5.4e+18}, "fermi_level_below_the_valence_band_top_eV": {"300 K": [-0.11, -0.05, 0.01, 0.14], "600 K": [-0.28, -0.17, -0.04, 0.13], "900 K": [-0.34, -0.28, -0.12, 0.11]}, "conductivity_mass_in_electron_masses": {"300 K": [0.63, 0.63, 0.66, 0.94], "600 K": [0.79, 0.79, 0.81, 1.0], "900 K": [0.95, 0.95, 0.97, 1.2]}, "seebeck_mass_in_electron_masses": {"300 K": [2.1, 2.1, 2.0, 1.7], "600 K": [1.9, 1.9, 1.9, 1.7], "900 K": [1.8, 1.8, 1.8, 1.6]}, "highest_power_factor_over_relaxation_time_1e10_W_per_m_K2_s": {"300 K": 18, "600 K": 33, "900 K": 44}, "doping_at_that_power_factor_per_cm3": {"300 K": 2e+20, "600 K": 3e+20, "900 K": 5e+20}, "seebeck_coefficient_at_that_power_factor_microvolt_per_K": {"300 K": 158, "600 K": 174, "900 K": 178}, "gap_of_these_bands_eV": 0.54}, "ground_state": {"method": "r²SCAN+rVV10", "program": "dft", "energy_above_hull_meV_per_atom": 102, "magnetic_order": "none"}, "notes_on_the_results": {"notes": ["The bands are r²SCAN's, corrected by a fit to HSE06's own levels at 38 k-points. Near the edges the fit misses a point that is left out of it by about 6 meV, on average.", "The bands have a gap of 0.54 eV, against a gap of 0.33 eV in r²SCAN with spin–orbit coupling. HSE06 was made self-consistent on a thin k-mesh, which can widen a narrow gap by about 0.05 eV.", "Within 0.3 eV of their top, the valence bands have maxima at a point near k = (0.33, 0.1, −0.42) (4 valleys) and at a point near k = (0, 0.17, 0.5) (2 valleys, 0.22 eV lower). Here k is in the reciprocal axes of the conventional cell. Valleys with a barrier of under 15 meV between them count as one. Where two bands cross, the interpolation can make the crossing look like a valley.", "The sums count the calculated bands' states within 1.2 eV of the band edges, with BoltzTraP2's limit on the Fermi function's argument (fd._FD_XMAX) set to 60. For the second set, our script finds the mean squared velocity at each energy in bins of 0.005 meV, on up to eight randomly shifted k-meshes.", "BoltzTraP2 interpolated the bands from 1,209 k-points that symmetry leaves distinct, and misses further points near the edges by about 1 meV. The crystal's lattice planes lie up to 10.8 Å apart, so each k-point near a band edge was put on a line of 12 across the zone, at right angles to those planes. As a check, the sums were repeated with lines of half as many, and with a Fourier series that is smoother from one line to the next, each time with other random shifts. That changes the given tables of Seebeck coefficients and conductivities by 2% or less, with a coefficient's size taken as at least 86 μV/K and at most 500. Any that it changes by over 5%, or doesn't give, is null, as is an axis's coefficient wherever its conductivity is. So is any mass or power factor that rests on one, or itself changes by over 10%, or whose best doping isn't settled.", "The undoped crystal's own electrons and holes change the coefficient by 10 μV/K or more up to 10¹⁸ per cm³ at 600 K and up to 10¹⁹ at 900 K, and the second set's often at heavier doping and lower temperature too. Those values, of which some even have their sign reversed, hang on the gap, and on giving electrons and holes the same relaxation time.", "The remaining notes are on the crystal's structure and ground state.", "The crystal's relaxation moved far from the starting structure.", "Another structure of this formula, one from Alexandria in space group Pnma, lies 88 meV per atom below the crystal.", "In r²SCAN+rVV10, a gap as narrow as this crystal's is often half the real one, or less."]}, "run_times": {"this_property": ["r²SCAN single point, 2 runs (10 atoms): 12 s (40 k-points) and 17 s (144 k-points) on 4 vCPUs (AMD EPYC).", "r²SCAN single point with band energies (10 atoms, 100 k-points, bands at 155 k-points): 12 s on 16 vCPUs (AMD EPYC).", "r²SCAN single point with band energies, 2 runs (10 atoms, 100 k-points): 15 s (bands at 15 k-points) and 20 s (bands at 45 k-points) on 4 vCPUs (AMD EPYC).", "r²SCAN+SOC single point with band energies, 11 runs (10 atoms, 80 k-points): from 10 s (bands at 12 k-points) to 44 s (bands at 87 k-points) on 16 vCPUs, summing to 5.2 min.", "Gaussian-process model of a hybrid's correction to the bands, 3 runs: 1 to 2 s each on 4 vCPUs, summing to 5 s.", "HSE06+SOC single point with band energies, 3 runs (10 atoms, 18 k-points, light settings): from 79 s (bands at 12 k-points) to 1.8 min (bands at 9 k-points) on 16 vCPUs (AMD EPYC), summing to 4.6 min.", "r²SCAN+SOC single point with band energies, 8 runs (10 atoms, 80 k-points): from 39 s to 92 s (both of those: bands at 87 k-points) on 16 vCPUs (Intel Xeon), summing to 9.3 min.", "BoltzTraP2, band interpolation and Boltzmann transport, 3 runs (10 atoms, 8 bands): from 39 s to 76 s (both of those: 1,209 irreducible k-points) on 4 vCPUs (AMD EPYC), summing to 3.2 min.", "BoltzTraP2, band interpolation and search for valleys (10 atoms, 8 bands, 521 irreducible k-points): 28 s on 4 vCPUs (AMD EPYC).", "Together these used 5.5 vCPU-hours."]}}